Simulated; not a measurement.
{"material": "Fe(110) on B-ended ScB₂(11−21) (aluminium diboride structure)", "family": "metal films on borides", "design": {"metal": "Fe(110)", "substrate": "ScB2(11-21):B"}, "interface": "Fe(110) on B-ended ScB₂(11−21) (aluminium diboride structure)", "metal_structure": "bcc", "model": "A clean film on a clean face, at 0 K. It is strained to a common cell with at least six of its atoms to a layer, and never to a smaller one or a multiple of that, even where the two lattices match, so it usually meets the face at many different sites. The work of adhesion is the work to part them, or twice the metal's surface energy if that is less. The contact angle follows from it by the Young–Dupré equation.", "method": "r²SCAN+rVV10 with PAW at 450 eV, in the DFT code. The learned potential PET-MAD searched for the face's reconstruction and the film's placing, and DFT relaxed the lowest that it found, with the ceramic's lower half held and the film's outer layers rigid. There is no dipole correction. Each material's crystal and surface energy, and an insulator's band edges, were calculated once beforehand, and aren't among this design's timed runs.", "check_against_measurements": {"summary": "The work of adhesion was compared with published wetting, mostly read at second hand (Samsonov 1973, Passerone 2006 and 2007, and others). Nearly all is of liquid drops, whose works were divided by 0.78, the median ratio of the liquids' measured tensions to the calculated surface energies. On 18 pairs, changes were 1.21 J/m² off, against 1.36 for predicting none. All 18 were calculated to wet fully, though 13 were measured at over 90°, perhaps on oxidised faces. Each value is then twice the metal's surface energy, whatever the substrate. With one disputed pair, Cu on TiB₂, the method is no better than predicting no change. The height is unchecked. Those pairs are all on TiB₂, ZrB₂ and HfB₂, so the other borides are unchecked, as are films of Sb, Bi and compounds.", "properties": {"work of adhesion": {"bar": "missed, with an error in a change of 1.21 J/m² where at most 0.45 was allowed, and 55% of signs right where 80% were needed", "least_change_taken_as_resolved": "1.3 J/m²"}}}, "warnings": ["This face's ending names its highest atoms, or an ionic crystal's highest cation, which needn't make up its whole outer plane.", "PET-MAD has no spin and distorts iron films, so this placing is little better than random. A defect left in the film can lower the work by about 0.25 J/m².", "The pair was screened for reactions by a potential with no spin, which can miss this metal's."], "work_of_adhesion_J_per_m2": 4.68, "work_to_part_J_per_m2": 4.68, "work_to_part_before_sides_relax_J_per_m2": 5.8, "work_to_part_by_PET_MAD_J_per_m2": 5.49, "given_back_as_sides_relax_J_per_m2": {"film": 0.12, "ceramic": 1.0}, "contact_angle_degrees": 50, "metal_surface_energy_J_per_m2": 2.84, "ceramic_surface_energy_mean_of_both_faces_J_per_m2": 3.21, "first_layer_above_highest_ceramic_atom_angstrom": 1.37, "first_layer_to_nearest_ceramic_atom": {"Fe–B": {"least_angstrom": 2.01, "mean_angstrom": 2.12, "film_atoms": 11, "film_atoms_near_the_least": 11, "near_means_within_angstrom": 0.35}, "Fe–Sc": {"least_angstrom": 2.61, "mean_angstrom": 2.82, "film_atoms": 11, "film_atoms_near_the_least": 9, "near_means_within_angstrom": 0.35}}, "in_the_top_angstrom_of_a_cell_of_the_bare_face": "2 B and 1 Sc", "area_angstrom2": 62.8, "film_principal_strains": [-0.0034, -0.0052], "angle_as_laid_between_film_shortest_in_plane_bond_and_face_shortest_repeat_degrees": 9.4, "k_mesh": [5, 2, 1], "crystals": ["ScB₂ is indexed in P6/mmm, with a = 3.139 Å, c = 3.518 Å, as DFT relaxed it. It started from the Crystallography Open Database's entry 1510831, which PET-MAD relaxed first."], "structure_relaxed_by_PET_MAD": {"cell_angstrom": [[4.715, 0.0, 0.0], [-0.023, 13.328, 0.0], [0.0, 0.0, 25.893]], "elements": ["B", "B", "B", "B", "B", "B", "Sc", "Sc", "Sc", "B", "B", "B", "B", "B", "B", "Sc", "Sc", "Sc", "B", "B", "B", "B", "B", "B", "Sc", "Sc", "Sc", "B", "B", "B", "B", "B", "B", "Sc", "Sc", "Sc", "B", "B", "B", "B", "B", "B", "Sc", "Sc", "Sc", "B", "B", "B", "B", "B", "B", "Sc", "Sc", "Sc", "Fe", "Fe", "Fe", "Fe", "Fe", "Fe", "Fe", "Fe", "Fe", "Fe", "Fe", "Fe", "Fe", "Fe", "Fe", "Fe", "Fe", "Fe", "Fe", "Fe", "Fe", "Fe", "Fe", "Fe", "Fe", "Fe", "Fe", "Fe", "Fe", "Fe", "Fe", "Fe", "Fe", "Fe", "Fe", "Fe", "Fe", "Fe", "Fe", "Fe", "Fe", "Fe", "Fe", "Fe"], "positions_angstrom": [[3.581, 13.06, 13.277], [1.507, 2.127, 13.22], [0.047, 6.607, 13.264], [1.804, 10.313, 13.47], [4.537, 1.261, 13.239], [3.102, 5.737, 13.454], [1.179, 12.635, 12.603], [4.153, 3.652, 12.636], [2.643, 8.097, 12.7], [2.438, 10.58, 11.866], [0.7, 1.671, 11.751], [3.882, 6.103, 11.826], [3.459, 12.048, 11.843], [1.751, 3.162, 11.844], [0.206, 7.565, 11.806], [4.778, 9.998, 11.399], [3.108, 1.119, 11.23], [1.554, 5.548, 11.344], [4.474, 12.392, 10.468], [2.852, 3.512, 10.509], [1.307, 7.942, 10.528], [2.377, 9.447, 10.519], [0.793, 0.542, 10.436], [3.917, 4.986, 10.481], [2.091, 11.846, 9.761], [0.497, 2.98, 9.737], [3.641, 7.416, 9.754], [3.379, 9.817, 9.064], [1.823, 0.932, 9.064], [0.244, 5.374, 9.064], [4.425, 11.298, 9.064], [2.868, 2.412, 9.064], [1.289, 6.855, 9.064], [1.04, 9.25, 8.363], [4.199, 0.364, 8.363], [2.619, 4.807, 8.363], [0.762, 11.668, 7.606], [3.921, 2.782, 7.606], [2.341, 7.225, 7.606], [1.804, 13.145, 7.607], [0.248, 4.26, 7.607], [3.383, 8.702, 7.607], [3.119, 11.11, 6.86], [1.563, 2.225, 6.86], [4.698, 6.668, 6.86], [4.503, 9.096, 6.289], [2.946, 0.211, 6.289], [1.367, 4.654, 6.289], [0.766, 10.481, 6.289], [3.925, 1.596, 6.289], [2.345, 6.038, 6.289], [0.547, 12.925, 5.5], [3.706, 4.04, 5.5], [2.126, 8.483, 5.5], [7.496, 14.63, 14.465], [4.885, 13.352, 14.858], [7.481, 11.95, 14.758], [6.691, 17.293, 14.235], [4.984, 15.673, 14.869], [6.145, 19.612, 14.579], [4.271, 18.031, 14.943], [5.454, 22.016, 14.448], [8.452, 20.361, 14.974], [5.079, 24.372, 14.657], [7.907, 22.897, 14.875], [8.156, 13.607, 16.58], [6.082, 12.289, 16.55], [3.935, 11.095, 16.624], [7.824, 16.191, 16.374], [5.948, 14.65, 16.57], [7.292, 18.566, 16.468], [5.517, 17.06, 16.572], [6.736, 21.028, 16.393], [4.985, 19.467, 16.63], [6.228, 23.306, 16.43], [4.423, 21.908, 16.597], [7.254, 14.716, 18.374], [5.113, 13.505, 18.374], [7.686, 12.293, 18.374], [6.821, 17.14, 18.374], [4.68, 15.928, 18.374], [6.388, 19.563, 18.374], [4.247, 18.351, 18.374], [5.955, 21.986, 18.374], [8.529, 20.774, 18.374], [5.522, 24.409, 18.374], [8.096, 23.198, 18.374], [8.541, 14.111, 20.393], [6.4, 12.899, 20.393], [4.258, 11.687, 20.393], [8.108, 16.534, 20.393], [5.967, 15.322, 20.393], [7.675, 18.957, 20.393], [5.534, 17.745, 20.393], [7.242, 21.38, 20.393], [5.101, 20.169, 20.393], [6.809, 23.804, 20.393], [4.668, 22.592, 20.393]]}, "structure_relaxed_by_DFT": {"cell_angstrom": [[4.715, 0.0, 0.0], [-0.023, 13.328, 0.0], [0.0, 0.0, 25.893]], "elements": ["B", "B", "B", "B", "B", "B", "Sc", "Sc", "Sc", "B", "B", "B", "B", "B", "B", "Sc", "Sc", "Sc", "B", "B", "B", "B", "B", "B", "Sc", "Sc", "Sc", "B", "B", "B", "B", "B", "B", "Sc", "Sc", "Sc", "B", "B", "B", "B", "B", "B", "Sc", "Sc", "Sc", "B", "B", "B", "B", "B", "B", "Sc", "Sc", "Sc", "Fe", "Fe", "Fe", "Fe", "Fe", "Fe", "Fe", "Fe", "Fe", "Fe", "Fe", "Fe", "Fe", "Fe", "Fe", "Fe", "Fe", "Fe", "Fe", "Fe", "Fe", "Fe", "Fe", "Fe", "Fe", "Fe", "Fe", "Fe", "Fe", "Fe", "Fe", "Fe", "Fe", "Fe", "Fe", "Fe", "Fe", "Fe", "Fe", "Fe", "Fe", "Fe", "Fe", "Fe"], "positions_angstrom": [[3.551, 13.184, 13.264], [1.353, 2.11, 13.289], [0.095, 6.715, 13.325], [1.808, 10.341, 13.458], [4.492, 1.297, 13.234], [3.147, 5.865, 13.426], [1.113, 12.642, 12.615], [4.147, 3.696, 12.602], [2.607, 8.125, 12.618], [2.389, 10.584, 11.874], [0.696, 1.683, 11.757], [3.886, 6.116, 11.849], [3.397, 12.084, 11.87], [1.732, 3.122, 11.854], [0.214, 7.563, 11.81], [4.737, 10.005, 11.342], [3.093, 1.125, 11.208], [1.556, 5.548, 11.326], [4.448, 12.397, 10.474], [2.852, 3.507, 10.511], [1.306, 7.95, 10.501], [2.352, 9.456, 10.499], [0.78, 0.541, 10.442], [3.913, 4.991, 10.486], [2.083, 11.848, 9.772], [0.5, 2.976, 9.742], [3.647, 7.415, 9.759], [3.379, 9.817, 9.064], [1.823, 0.932, 9.064], [0.244, 5.374, 9.064], [4.425, 11.298, 9.064], [2.868, 2.412, 9.064], [1.289, 6.855, 9.064], [1.04, 9.25, 8.363], [4.199, 0.364, 8.363], [2.619, 4.807, 8.363], [0.762, 11.668, 7.606], [3.921, 2.782, 7.606], [2.341, 7.225, 7.606], [1.804, 13.145, 7.607], [0.248, 4.26, 7.607], [3.383, 8.702, 7.607], [3.119, 11.11, 6.86], [1.563, 2.225, 6.86], [4.698, 6.668, 6.86], [4.503, 9.096, 6.289], [2.946, 0.211, 6.289], [1.367, 4.654, 6.289], [0.766, 10.481, 6.289], [3.925, 1.596, 6.289], [2.345, 6.038, 6.289], [0.547, 12.925, 5.5], [3.706, 4.04, 5.5], [2.126, 8.483, 5.5], [7.291, 14.581, 14.659], [4.998, 13.42, 14.96], [7.524, 12.074, 14.857], [6.737, 17.129, 14.529], [4.655, 15.869, 14.936], [6.25, 19.513, 14.759], [4.198, 18.291, 14.94], [5.637, 21.941, 14.713], [8.337, 20.655, 14.963], [5.26, 24.328, 14.898], [7.87, 23.028, 14.915], [8.398, 14.016, 16.865], [6.259, 12.777, 16.892], [4.09, 11.568, 16.901], [7.994, 16.457, 16.837], [5.904, 15.201, 16.847], [7.523, 18.854, 16.864], [5.448, 17.617, 16.852], [7.058, 21.278, 16.872], [4.974, 20.042, 16.875], [6.625, 23.679, 16.883], [4.501, 22.461, 16.869], [7.106, 14.585, 18.892], [4.965, 13.373, 18.892], [7.539, 12.161, 18.892], [6.673, 17.008, 18.892], [4.532, 15.796, 18.892], [6.24, 19.431, 18.892], [4.099, 18.22, 18.892], [5.808, 21.854, 18.892], [8.381, 20.643, 18.892], [5.375, 24.278, 18.892], [7.948, 23.066, 18.892], [8.393, 13.979, 20.91], [6.252, 12.767, 20.91], [4.111, 11.556, 20.91], [7.96, 16.402, 20.91], [5.819, 15.19, 20.91], [7.527, 18.825, 20.91], [5.386, 17.614, 20.91], [7.094, 21.248, 20.91], [4.953, 20.037, 20.91], [6.662, 23.672, 20.91], [4.52, 22.46, 20.91]]}, "run_times": ["search of a film's placings with PET-MAD (98 atoms): 111 s on 16 vCPUs (Intel Xeon).", "r²SCAN+rVV10 relaxation of a slab, 6 runs (44 to 98 atoms): 104 to 1,846 s each on 16 vCPUs (AMD EPYC, Intel Xeon)."]}